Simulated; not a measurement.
{"formula": "TlCoGaF6", "space_group": "C2", "property": "relaxed structure and formation energy", "method": {"name": "r²SCAN+U (U = 2.3 eV on Co)", "program": "our DFT code", "known_error": "On oxides and halides with a U in our tests, it missed measured formation enthalpies by 0.03 eV per atom and volumes by 1% on average. Its competing phases and elements may have used any of our builds. Put on one zero, their energies agreed within 0.13 meV per atom in nine of ten, but about one magnetic run in fifty ended in another state."}, "notes": ["A learned potential took the relaxation's first steps, and DFT finished it. No distortion of lower symmetry was looked for, except any that an order of spins or orbitals brings, so the crystal may be unstable against one.", "The values with spin–orbit coupling rest on a further run, with no atom moved and the spins started along c. All the others leave it out. In our tests on six compounds, our DFT code and VASP differed by 0.01 eV per atom on average in the coupling's effect on the formation energy.", "The hull is built from a list of measured and predicted phases of these elements, in the same method. Most of those were relaxed by a learned potential and then loosely by DFT, which in a few left the potential's cell as it was.", "The energies of the metals with a U, and of O₂, F₂ and Cl₂, each have a shift that is fitted to measured formation enthalpies.", "In our tests on fluorides of Cr and Co, the method favoured the metal's higher valence by about 0.2 eV per metal atom, which bears on the energy above the hull.", "A label such as F1 counts that element's sites, in the structure's order.", "The crystal's structure is within 0.1 Å of space group P312.", "The formation energy is relative to hcp Tl, Co's fitted energy, α-Ga and F₂'s fitted energy.", "Our list of phases has no other structure of this formula, so none was compared.", "In our tests on five chlorides and bromides, the gap in r²SCAN with a U was up to 1.5 eV too narrow. We have tested no fluoride, whose gap may be several eV too narrow.", "r²SCAN+U can choose the wrong magnetic order, or give one to a crystal that really has none.", "With a U, an order of the d orbitals can distort a crystal far more than it really does."], "caution": "Some of these results are doubtful; see the notes after them.", "structure": {"cell": {"a": 5.298, "b": 9.161, "c": 6.025, "beta": 90.16}, "sites": [["Tl", "2a", 0, 0, 0], ["Co", "2b", 0, 0.6671, 0.5], ["Ga", "2b", 0, 0.3337, 0.5], ["F", "4c", 0.1159, 0.4899, 0.6809], ["F", "4c", 0.1724, 0.1934, 0.6777], ["F", "4c", 0.2041, 0.8166, 0.6766]], "relaxed_in": "r²SCAN+U (U = 2.3 eV on Co)", "before_relaxation": {"source": "a calculated one from the Alexandria database", "space_group": "P312", "cell": {"a": 5.383, "c": 6.073}, "sites": [["Tl", "1a", 0, 0, 0], ["Co", "1d", "1/3", "2/3", 0.5], ["Ga", "1f", "2/3", "1/3", 0.5], ["F", "6l", 0.3916, 0.0186, 0.68]]}}, "values": {"formation_energy_eV_per_atom": -2.527, "energy_above_hull_meV_per_atom": 27, "band_gap_eV": 3.96, "gap_is_direct": true, "least_direct_gap_eV": 3.96, "density_g_per_cm3": 5.08, "volume_Å3_per_atom": 16.24, "magnetic_order": "ferromagnetic", "kind_of_order_is_decided_in_this_method": false, "net_moment_μB_per_formula_unit": 3.0, "formation_energy_with_spin_orbit_eV_per_atom": -2.504, "band_gap_with_spin_orbit_eV": 3.96, "dimensions_of_bonding": 3, "is_polar": false, "nearest_neighbours_Å": {"Ga–F": 1.9, "Co–F": 2.04, "Tl–F": 2.78}, "neighbours": {"Tl": "6 F (2 at 2.78, 2 at 2.79 and 2 at 2.80 Å) [TlF₆ octahedron, angles 77 to 106°]", "Co": "6 F (2 at 2.04, 2 at 2.05 and 2 at 2.06 Å) [CoF₆ octahedron, angles 75 to 97°]", "Ga": "6 F at 1.90 Å [GaF₆ octahedron, angles 82 to 97°]", "F1": "1 Ga at 1.90 Å, 1 Co at 2.05 Å (Ga–F–Co 101°) and 1 Tl at 2.80 Å", "F2": "1 Ga at 1.90 Å, 1 Co at 2.06 Å (Ga–F–Co 101°) and 1 Tl at 2.78 Å", "F3": "1 Ga at 1.90 Å, 1 Co at 2.04 Å (Ga–F–Co 102°) and 1 Tl at 2.79 Å"}, "shortest_distances_of_other_pairs_Å": {"Co–Ga": 3.05}, "lowest_mixture_of_other_formulas": [{"formula": "TlGaF4", "space_group": "C2/c", "share_of_atoms": 0.667, "formation_energy_eV_per_atom": -2.65, "structure_is_by_analogy": true}, {"formula": "CoF2", "space_group": "P4_2/mnm", "share_of_atoms": 0.333, "formation_energy_eV_per_atom": -2.363, "structure_is_from": "the Materials Project"}], "energy_above_that_mixture_meV_per_atom": 27}, "notes_on_the_results": {"notes": ["Another state ties with parallel spins, which are shown by convention.", "The lowest orders that were compared lie within 1 meV per magnetic atom of each other, so in this method the crystal would order only below about 10 K, if at all, unless other pairs of spins couple more strongly.", "The crystal's relaxation began in space group P312 with 9 atoms in the primitive cell, and didn't keep that symmetry.", "Through its 6 F, Tl shares corners with 6 Co and 6 Ga. Through its 6 F, Co shares edges with 3 Ga, and corners with 6 Tl. Through its 6 F, Ga shares edges with 3 Co, and corners with 6 Tl.", "The magnetic order is undecided, since the lowest states are too close to rank with confidence.", "Occupations of the d shells' natural orbitals, out of 1 for each spin, with U = 2.3 eV on Co: Co, majority 1.00 × 5 and minority 1.00 × 2, 0.08 × 2, 0.03.", "The electrons with a U may settle in several states, and this is the lowest that a search found in this cell. The orbitals with a U have less symmetry than the starting structure, and the atoms were free to follow.", "The band gap is direct, at the zone-boundary point k = (0, 1, 0.5). Both edges of the gap belong to the minority spin. Here k is in the reciprocal axes of the conventional cell."]}, "run_times": {"relaxation_and_ground_state": ["The learned potential PET-OMat, first guess at the structure, which DFT may not use (9 atoms): 8 s on 4 vCPUs (AMD EPYC).", "Our DFT code, r²SCAN+U single point (9 atoms, 81 k-points, spin-polarised): 28 s on 4 vCPUs (Intel Xeon).", "Our DFT code, r²SCAN+U search for the lowest filling of the orbitals, 3 runs (9 atoms, 3×3×3 k-mesh, spin-polarised, light settings): 17 to 83 s each on 4 vCPUs, summing to 3.0 min.", "Our DFT code, r²SCAN+U single point, 19 runs: from 7 s (9 atoms, 60 k-points, light settings) to 28 s (18 atoms, 45 k-points, spin-polarised, light settings) on 4 vCPUs, summing to 5.7 min.", "Our DFT code, r²SCAN+U single point, 2 runs (18 atoms, spin-polarised, light settings): 11 s (54 k-points) and 12 s (48 k-points) on 16 vCPUs.", "Our DFT code, r²SCAN+U relaxation (9 atoms, 81 k-points, spin-polarised, 7 steps): 38 s on 4 vCPUs (AMD EPYC).", "Our DFT code, r²SCAN+U relaxation, 5 runs (spin-polarised): from 11 s (9 atoms, 60 k-points, 2 steps) to 21 s (18 atoms, 147 k-points, 2 steps) on 16 vCPUs (AMD EPYC), summing to 86 s.", "Our DFT code, r²SCAN+U single point with band energies, 2 runs (9 atoms, 294 k-points, spin-polarised): 11 s (bands at 26 k-points) and 19 s (bands at 137 k-points) on 16 vCPUs (AMD EPYC).", "Our DFT code, r²SCAN+U single point with band energies (9 atoms, 45 k-points, bands at 16 k-points, spin-polarised): 14 s on 4 vCPUs (Intel Xeon).", "Our DFT code, r²SCAN+U+SOC single point with band energies (9 atoms, 45 k-points, bands at 16 k-points): 10 s on 16 vCPUs (AMD EPYC).", "Together these used 80 vCPU-minutes."]}}